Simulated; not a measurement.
{"material": "amorphous SiO₂/largely crystalline HfO₂ with an oxide layer of 50% Cs and 50% Sc", "family": "dipole layers between amorphous silica and largely crystalline hafnia", "design": {"dopant": "Cs", "codopant": "Sc", "share": 50}, "added_cations_1e14_per_cm2": {"Cs": 3.63, "Sc": 3.63}, "method": "Learned potentials made this structure. NEP89 quenched the two films, and PET-MAD relaxed them, and then, with every mass set to 25 u, melted the middle of the stack at 5000 K, held it at 3200 K for 4.5 ps, cooled it to 1400 K in 9 ps and then to 100 K, and relaxed it. r²SCAN at 500 eV (PAW, Γ point, dipole correction) then relaxed it for up to 12 steps, towards 0.12 eV/Å. Atoms tagged 0 stayed where the potentials put them, and those tagged 2 moved as one body. The undoped stacks' and crystalline oxides' values were calculated beforehand in the DFT code, with the same PAW files. A threshold shift is the vacuum step of a blank, which is the same stack with a layer of HfO₂, less this stack's.", "check_against_measurements": "This method missed its check: for six elements, differences between mean shifts were 0.32 V off, where 0.25 was allowed and predicting no change gives 0.44. That supports a large change's direction, and not its size. The other quantities are unchecked. No measured shift was compared for Cs. Measured with Sc alone, in other stacks: −0.05 V for a whole film of its oxide, with fixed charge taken out (Adachi et al., ECS Transactions 11(4), 157, 2007).", "limits": "There is no silicon channel, gate metal or fixed charge, and the layer was put at the interface by hand. The potentials have no explicit long-range electrostatics. PET-MAD's energies favour large dipoles more than r²SCAN's do, so it probably exaggerates differences between layers. The slab's free faces can set its gap. The melt's height is fixed by an assumed volume for each oxide, which the added thickness mostly repeats.", "note": "This is one small glass. Its step scatters from glass to glass by 0.6 to 1.2 V, depending on the layer, so only the mean of many is a prediction. A state's shares are as the DFT code divides it among the atoms, and another division would give other shares.", "zero_of_the_shifts": "The blank only adds HfO₂ to HfO₂, which should shift nothing, yet its vacuum step lies 0.26 ± 0.05 V from that of the stack with no layer, for an unknown cause. So the zero of these shifts is unsure by about that much, and those from the blank were mostly more negative than the measured ones.", "threshold_shift_of_all_cells_V": {"mean": -1.004, "standard_error": 0.094, "cells": 127, "mean_from_the_stack_with_no_layer": -0.738}, "r2SCAN": {"vacuum_step_hafnia_less_silica_eV": -0.411, "slab_gap_eV": 3.862, "highest_filled_state_shares": {"O": 0.94, "Si": 0.02, "Hf": 0.0, "Cs": 0.01, "Sc": 0.03}, "lowest_empty_state_shares": {"O": 0.45, "Si": 0.0, "Hf": 0.54, "Cs": 0.0, "Sc": 0.02}, "threshold_shift_V": -1.197, "largest_force_left_eV_per_angstrom": 0.083, "dopants": {"Cs": {"effective_coordination_number": 7.32, "oxygen_bond_angstrom": 3.098, "share_of_its_oxygens_on_Si": 0.77, "share_of_its_oxygens_on_Hf": 0.27}, "Sc": {"effective_coordination_number": 4.77, "oxygen_bond_angstrom": 2.071, "share_of_its_oxygens_on_Si": 0.41, "share_of_its_oxygens_on_Hf": 0.65}}, "Si_O_Si_bridges": 44, "oxygens_on_one_Si": 9, "O_O_bonds": 0}, "structure_from_the_learned_potentials": {"cell_angstrom": [10.5, 10.5, 29.0], "elements": "O O O Si O Si O Si O O O Si Si O Si O Si O O Si O O O Si Si O O O Si Si O Si O Si O Si O Si O Si O O Si O Si O O O O Si O O O O O O O O O O Si O Si O Si O O O O O Si O Hf Hf O Hf O O O O O O Hf O Hf Hf O Hf O Hf O O O O O Hf Hf Hf O O Hf O Hf O O O O Hf Hf O O O Hf O O O Hf O O Hf O O O Hf O O O O O O Hf O Hf O O O Hf O O Hf O O Hf O Cs O Cs Sc O O Sc O O Sc Sc O O Cs O Cs", "tags": "1110100110100011111010010000001110010101011001001011010100111100100011102221121221221211112211121112121211212121221211222122212121112122121212211111111111111111", "positions_angstrom": [[2.579, 5.846, 9.754], [2.61, 3.038, 9.326], [4.686, 0.602, 9.634], [3.048, 6.274, 8.249], [6.759, 9.538, 13.081], [3.704, 4.766, 5.784], [3.866, 1.414, 7.294], [8.193, 1.138, 11.042], [7.937, 9.758, 15.893], [5.513, 8.206, 5.169], [6.51, 4.818, 11.822], [8.765, 9.824, 6.102], [5.03, 0.634, 8.111], [2.208, 0.648, 5.345], [3.654, 0.072, 10.727], [9.473, 0.623, 11.914], [5.675, 7.441, 8.792], [8.099, 7.169, 14.976], [9.663, 8.546, 12.331], [8.962, 6.721, 6.293], [5.883, 6.068, 9.666], [8.94, 5.704, 7.573], [10.147, 10.12, 5.257], [2.833, 5.794, 11.384], [7.987, 1.631, 8.088], [7.657, 6.452, 5.322], [0.04, 3.918, 8.73], [5.44, 9.821, 7.22], [5.764, 9.775, 5.613], [8.961, 4.293, 8.369], [3.296, 1.494, 11.543], [6.234, 9.177, 11.49], [0.707, 1.373, 8.57], [3.611, 1.467, 5.694], [2.461, 5.691, 5.181], [5.846, 6.19, 11.27], [8.666, 0.412, 7.292], [10.433, 9.814, 11.632], [1.766, 6.825, 7.428], [1.07, 10.333, 8.902], [6.324, 6.992, 7.366], [8.277, 4.421, 9.854], [2.587, 2.836, 10.955], [6.371, 1.542, 8.161], [6.106, 6.777, 5.761], [1.37, 9.804, 12.335], [8.414, 3.063, 7.439], [5.112, 5.533, 5.358], [2.435, 10.099, 9.75], [1.471, 6.856, 5.819], [6.148, 8.652, 9.718], [10.475, 9.704, 9.95], [4.819, 0.511, 5.017], [2.944, 4.165, 11.78], [8.879, 8.308, 6.698], [7.72, 2.54, 11.745], [3.632, 4.993, 7.404], [3.628, 3.132, 5.371], [4.554, 9.572, 11.631], [8.649, 1.614, 9.563], [1.561, 6.232, 15.592], [4.32, 6.288, 11.791], [1.202, 9.896, 5.764], [1.726, 8.403, 5.284], [7.938, 4.127, 11.452], [1.096, 9.805, 7.368], [4.09, 7.516, 8.447], [7.354, 10.024, 5.285], [6.55, 9.23, 18.032], [0.927, 2.626, 10.931], [0.976, 2.762, 9.283], [10.402, 6.494, 5.551], [4.001, 9.3, 23.549], [9.258, 9.296, 23.561], [5.148, 0.547, 23.983], [5.691, 9.255, 19.799], [8.432, 3.812, 18.342], [0.222, 2.295, 22.164], [6.572, 7.507, 11.843], [5.474, 5.799, 22.164], [5.144, 4.05, 23.978], [3.814, 5.54, 18.59], [3.997, 5.797, 23.548], [8.004, 2.296, 21.978], [10.461, 9.921, 16.673], [1.339, 0.547, 22.446], [6.176, 4.097, 20.268], [8.936, 5.331, 14.434], [1.101, 6.243, 17.172], [6.831, 3.854, 16.801], [0.225, 9.297, 22.166], [7.999, 5.799, 21.977], [1.39, 0.596, 20.294], [3.678, 2.853, 19.103], [6.221, 1.998, 18.09], [1.334, 7.546, 22.442], [1.851, 2.51, 19.715], [0.354, 7.266, 18.64], [0.389, 1.245, 16.119], [2.708, 0.552, 23.921], [7.496, 0.558, 17.368], [10.401, 7.542, 23.976], [4.325, 6.199, 20.252], [5.144, 7.548, 23.979], [9.823, 4.031, 15.649], [6.533, 0.521, 20.359], [7.962, 0.548, 23.939], [2.434, 9.472, 19.742], [3.998, 2.297, 23.551], [1.235, 3.072, 17.91], [2.747, 5.794, 21.959], [2.29, 7.604, 15.095], [1.335, 4.045, 22.444], [2.753, 9.308, 21.961], [3.986, 8.077, 19.778], [5.479, 9.3, 22.169], [5.386, 2.164, 19.815], [9.437, 8.293, 17.631], [2.704, 4.049, 23.917], [9.256, 2.293, 23.56], [0.219, 5.794, 22.16], [6.28, 7.207, 20.269], [7.959, 7.548, 23.934], [6.589, 4.048, 22.46], [10.401, 4.044, 23.978], [4.158, 0.113, 19.538], [2.751, 2.295, 21.96], [9.3, 0.714, 18.023], [2.705, 7.549, 23.911], [0.271, 6.272, 14.554], [7.781, 5.362, 19.468], [7.898, 2.156, 16.202], [9.253, 5.794, 23.56], [7.04, 5.949, 17.689], [7.958, 4.047, 23.934], [8.008, 9.305, 21.978], [9.896, 2.703, 17.079], [10.405, 0.544, 23.981], [1.43, 7.728, 20.278], [6.593, 0.549, 22.463], [4.907, 3.756, 16.522], [5.478, 2.298, 22.17], [6.588, 7.548, 22.461], [9.435, 6.306, 19.541], [10.106, 6.837, 10.094], [1.753, 6.645, 12.153], [4.982, 6.7, 14.714], [7.703, 7.823, 16.886], [2.517, 4.931, 15.534], [7.06, 0.038, 10.9], [3.173, 4.186, 17.291], [7.19, 4.563, 15.017], [9.013, 4.76, 12.478], [1.091, 8.087, 13.544], [8.399, 8.946, 13.994], [1.381, 9.2, 18.019], [1.33, 4.157, 20.433], [1.034, 2.419, 13.775], [10.376, 9.196, 14.855], [5.587, 1.857, 13.779]]}, "structure_after_r2SCAN": {"cell_angstrom": [10.5, 10.5, 29.0], "elements": "O O O Si O Si O Si O O O Si Si O Si O Si O O Si O O O Si Si O O O Si Si O Si O Si O Si O Si O Si O O Si O Si O O O O Si O O O O O O O O O O Si O Si O Si O O O O O Si O Hf Hf O Hf O O O O O O Hf O Hf Hf O Hf O Hf O O O O O Hf Hf Hf O O Hf O Hf O O O O Hf Hf O O O Hf O O O Hf O O Hf O O O Hf O O O O O O Hf O Hf O O O Hf O O Hf O O Hf O Cs O Cs Sc O O Sc O O Sc Sc O O Cs O Cs", "tags": "1110100110100011111010010000001110010101011001001011010100111100100011102221121221221211112211121112121211212121221211222122212121112122121212211111111111111111", "positions_angstrom": [[2.561, 5.825, 9.736], [2.59, 3.004, 9.339], [4.658, 0.6, 9.626], [3.048, 6.274, 8.249], [6.646, 9.526, 13.07], [3.704, 4.766, 5.784], [3.866, 1.414, 7.294], [8.157, 1.113, 11.031], [7.825, 9.658, 15.887], [5.513, 8.206, 5.169], [6.417, 4.775, 11.777], [8.765, 9.824, 6.102], [5.03, 0.634, 8.111], [2.208, 0.648, 5.345], [3.623, 0.044, 10.706], [9.444, 0.619, 11.897], [5.67, 7.43, 8.789], [7.814, 7.05, 14.94], [9.518, 8.512, 12.265], [8.962, 6.721, 6.293], [5.868, 6.056, 9.649], [8.94, 5.704, 7.573], [10.147, 10.12, 5.257], [2.807, 5.764, 11.365], [7.987, 1.631, 8.088], [7.657, 6.452, 5.322], [0.04, 3.918, 8.73], [5.44, 9.821, 7.22], [5.764, 9.775, 5.613], [8.961, 4.293, 8.369], [3.238, 1.45, 11.537], [6.192, 9.15, 11.475], [0.68, 1.361, 8.599], [3.611, 1.467, 5.694], [2.461, 5.691, 5.181], [5.806, 6.179, 11.253], [8.666, 0.412, 7.292], [10.344, 9.77, 11.627], [1.766, 6.825, 7.428], [1.036, 10.314, 8.91], [6.324, 6.992, 7.366], [8.241, 4.404, 9.835], [2.564, 2.817, 10.968], [6.371, 1.542, 8.161], [6.106, 6.777, 5.761], [1.263, 9.707, 12.36], [8.414, 3.063, 7.439], [5.112, 5.533, 5.358], [2.405, 10.061, 9.742], [1.471, 6.856, 5.819], [6.129, 8.643, 9.712], [10.436, 9.677, 9.942], [4.819, 0.511, 5.017], [2.969, 4.144, 11.771], [8.879, 8.308, 6.698], [7.626, 2.505, 11.702], [3.632, 4.993, 7.404], [3.628, 3.132, 5.371], [4.508, 9.53, 11.593], [8.638, 1.594, 9.562], [1.264, 6.067, 15.527], [4.276, 6.322, 11.746], [1.202, 9.896, 5.764], [1.726, 8.403, 5.284], [7.848, 4.088, 11.414], [1.096, 9.805, 7.368], [4.09, 7.516, 8.447], [7.354, 10.024, 5.285], [6.128, 9.099, 17.861], [0.901, 2.653, 10.955], [0.955, 2.752, 9.306], [10.402, 6.494, 5.551], [3.575, 9.127, 23.411], [8.832, 9.122, 23.423], [4.722, 0.374, 23.845], [5.278, 9.088, 19.647], [8.033, 3.657, 18.264], [-0.204, 2.122, 22.026], [6.561, 7.478, 11.83], [5.047, 5.626, 22.026], [4.718, 3.877, 23.84], [3.449, 5.374, 18.471], [3.571, 5.624, 23.41], [7.578, 2.122, 21.84], [9.984, 9.774, 16.602], [0.913, 0.374, 22.308], [5.76, 3.938, 20.146], [8.66, 5.221, 14.405], [0.77, 6.075, 17.09], [6.465, 3.73, 16.71], [-0.202, 9.124, 22.028], [7.573, 5.626, 21.839], [0.984, 0.41, 20.174], [3.28, 2.692, 18.99], [5.824, 1.883, 17.978], [0.908, 7.373, 22.304], [1.454, 2.32, 19.6], [-0.036, 7.084, 18.538], [-0.118, 1.084, 15.982], [2.282, 0.379, 23.784], [7.13, 0.445, 17.337], [9.975, 7.368, 23.838], [3.915, 6.039, 20.132], [4.717, 7.374, 23.841], [9.512, 3.926, 15.612], [6.126, 0.343, 20.209], [7.536, 0.374, 23.801], [2.024, 9.3, 19.61], [3.572, 2.124, 23.413], [0.883, 2.857, 17.774], [2.321, 5.621, 21.821], [2.07, 7.409, 15.073], [0.909, 3.872, 22.306], [2.326, 9.135, 21.823], [3.582, 7.906, 19.641], [5.053, 9.127, 22.031], [4.981, 2.003, 19.693], [9.02, 8.115, 17.624], [2.278, 3.875, 23.779], [8.83, 2.12, 23.423], [-0.207, 5.621, 22.023], [5.882, 7.047, 20.126], [7.532, 7.375, 23.796], [6.163, 3.875, 22.322], [9.975, 3.871, 23.84], [3.748, -0.052, 19.393], [2.325, 2.122, 21.822], [8.896, 0.626, 18.039], [2.279, 7.376, 23.773], [0.0, 6.166, 14.471], [7.395, 5.205, 19.39], [7.535, 2.016, 16.136], [8.827, 5.62, 23.422], [6.677, 5.799, 17.586], [7.532, 3.873, 23.796], [7.582, 9.132, 21.84], [9.508, 2.554, 17.006], [9.979, 0.371, 23.843], [1.032, 7.553, 20.159], [6.167, 0.375, 22.325], [4.55, 3.622, 16.404], [5.052, 2.124, 22.032], [6.162, 7.375, 22.323], [9.083, 6.074, 19.436], [10.103, 6.788, 10.106], [1.691, 6.556, 12.144], [4.691, 6.463, 14.702], [7.32, 7.674, 16.826], [2.163, 4.731, 15.442], [7.04, 0.003, 10.896], [2.807, 3.987, 17.21], [6.9, 4.424, 14.928], [8.902, 4.707, 12.457], [0.936, 7.971, 13.522], [8.237, 8.803, 13.962], [0.949, 9.044, 17.914], [0.914, 3.97, 20.291], [0.998, 2.384, 13.85], [10.168, 8.991, 14.82], [5.474, 1.756, 13.702]]}, "run_times": ["melt and quench of 2 cells with the learned potential PET-MAD, 64 runs (160 atoms): 2,066 to 4,854 s each on 4 vCPUs (AMD EPYC, Intel Xeon).", "r²SCAN relaxation, 127 runs (160 atoms): 124 to 1,353 s each on 16 vCPUs (AMD EPYC, Intel Xeon).", "HSE06 single point, 4 runs (160 atoms): 469 to 1,361 s each on 16 vCPUs (AMD EPYC, Intel Xeon)."]}